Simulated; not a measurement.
{"material": "amorphous Mg₀.₈Si₀.₂O₁.₀₃N₀.₁₁ on 4H-SiC", "family": "amorphous insulators on GaN and silicon carbide", "design": {"channel": "4H-SiC", "host": "Mg", "guest": "Si", "share": 0.2, "nitrogen": 0.1}, "what": "one periodic stack of amorphous Mg₀.₈Si₀.₂O₁.₀₃N₀.₁₁ and 4H-SiC(0001), with two interfaces", "formula": "Mg44C120H24N8O66Si131", "method": "Quenched from the melt with the learned potential PET-MAD, and partly relaxed in r²SCAN with the channel's inner planes held. The barriers use this stack's line-up, HSE06 edges for the channel, and dielectric-dependent PBE0 edges for the vibrating glass. The channel is two mirrored halves, whose backs are capped with hydrogen and face each other across a gap.", "check_against_measurements": {"summary": "Barriers for holes were compared with 18 photoemission values from three groups, mostly of simple oxides on GaN. A change of insulator within one group's values was 0.63 eV off, against 1.03 eV for predicting no change, but among the metal oxides alone it was hardly better than predicting no change. Barriers for electrons failed the same check (1.6 eV off, no better than no change), and oxynitrides, the interface's own dipole and the other properties are unchecked.", "properties": {"barrier for holes": {"bar": "missed, with an error in a change of 0.63 eV, where 0.5 was allowed and predicting no change gives 1.03", "least_change_taken_as_resolved": "0.65 eV"}}, "failed": {"barrier for electrons": "an error in a change of 1.63 eV, against a bar of 0.50 and 1.60 for predicting no change"}}, "known_limit": "Against 12 measured cases on GaN and SiC, ten of this method's conduction edges were within about 0.8 eV, as often high as low. MgO's was about 3 eV too low, and that of an oxide of Al and Ti 1.5 eV too high. So a change in the barrier for electrons between insulators was no better than predicting none.", "caveats": ["By our own rule, a cell is partly crystallised if its cations' strongest Bragg peak is over half a perfect crystal's. Glassy ones have 0.15 to 0.4 of it, and some lie between.", "The hybrid's gaps of these glasses can miss those of real films by about 2 eV either way. Silica's is 9.9 eV against a measured 8.9 (Afanas'ev and Stesmans, 2000), and MgO's barriers on GaN are 2.3 eV for holes and 0.1 for electrons, against a measured 1.2 and 2.8 (Supardan and colleagues, 2019)."], "why_null": "On GaN, this method put the conduction edge about 3 eV too low for MgO, and 1.5 eV too high for an oxide of Al and Ti, so it gives no barrier for electrons for insulators like those.", "quench_ps": 13.8, "partly_crystallised": false, "strongest_bragg_peak_of_the_cations": 0.188, "barriers_ev": {"electrons": null, "holes": 1.965}, "r2scan_gap_at_one_k_point_ev": 1.681, "largest_force_left_ev_angstrom": 0.494, "structure_from_learned_potential": {"lattice_angstrom": [[9.228, 5.328, 0.0], [-9.228, 5.328, 0.0], [0.0, 0.0, 45.042]], "sites_fractional": [["Si", 0.9965, 0.502, 0.6058], ["Si", 0.168, 0.8336, 0.6083], ["Si", 0.9956, 0.9997, 0.6089], ["Si", 0.1611, 0.3297, 0.6109], ["Si", 0.3269, 0.6651, 0.607], ["Si", 0.3256, 0.1684, 0.6137], ["Si", 0.4994, 0.5056, 0.61], ["Si", 0.6599, 0.8328, 0.6086], ["Si", 0.4951, 0.004, 0.6097], ["Si", 0.6667, 0.3407, 0.6074], ["Si", 0.8296, 0.6656, 0.6055], ["Si", 0.8292, 0.1681, 0.6078], ["C", 0.1641, 0.6666, 0.5929], ["C", 0.3303, 0.0041, 0.5955], ["C", 0.1622, 0.1664, 0.5956], ["C", 0.3295, 0.4984, 0.5958], ["C", 0.4946, 0.8344, 0.5951], ["C", 0.4961, 0.3357, 0.5966], ["C", 0.6636, 0.6688, 0.5941], ["C", 0.8285, 1.0, 0.595], ["C", 0.6637, 0.1699, 0.5949], ["C", 0.8312, 0.5012, 0.5923], ["C", 0.9991, 0.8342, 0.5947], ["C", 0.9975, 0.3336, 0.5947], ["Si", 0.1666, 0.667, 0.5517], ["Si", 0.3328, 0.0015, 0.5534], ["Si", 0.1663, 0.1667, 0.5535], ["Si", 0.3325, 0.499, 0.5531], ["Si", 0.4988, 0.8337, 0.5527], ["Si", 0.4984, 0.3332, 0.5536], ["Si", 0.6656, 0.6668, 0.5523], ["Si", 0.8327, 0.0, 0.5527], ["Si", 0.6658, 0.1671, 0.5526], ["Si", 0.8328, 0.4998, 0.5513], ["Si", 0.0006, 0.8342, 0.5525], ["Si", 0.0, 0.333, 0.5526], ["C", 0.1667, 0.5, 0.5387], ["C", 0.3333, 0.8333, 0.5387], ["C", 0.1667, 1.0, 0.5387], ["C", 0.3333, 0.3333, 0.5387], ["C", 0.5, 0.6667, 0.5387], ["C", 0.5, 0.1667, 0.5387], ["C", 0.6667, 0.5, 0.5387], ["C", 0.8333, 0.8333, 0.5387], ["C", 0.6667, 1.0, 0.5387], ["C", 0.8333, 0.3333, 0.5387], ["C", 0.0, 0.6667, 0.5387], ["C", 0.0, 0.1667, 0.5387], ["Si", 0.1667, 0.5, 0.4966], ["Si", 0.3333, 0.8333, 0.4966], ["Si", 0.1667, 1.0, 0.4966], ["Si", 0.3333, 0.3333, 0.4966], ["Si", 0.5, 0.6667, 0.4966], ["Si", 0.5, 0.1667, 0.4966], ["Si", 0.6667, 0.5, 0.4966], ["Si", 0.8333, 0.8333, 0.4966], ["Si", 0.6667, 1.0, 0.4966], ["Si", 0.8333, 0.3333, 0.4966], ["Si", 0.0, 0.6667, 0.4966], ["Si", 0.0, 0.1667, 0.4966], ["C", 0.1667, 0.6667, 0.4826], ["C", 0.3333, 0.0, 0.4826], ["C", 0.1667, 0.1667, 0.4826], ["C", 0.3333, 0.5, 0.4826], ["C", 0.5, 0.8333, 0.4826], ["C", 0.5, 0.3333, 0.4826], ["C", 0.6667, 0.6667, 0.4826], ["C", 0.8333, 0.0, 0.4826], ["C", 0.6667, 0.1667, 0.4826], ["C", 0.8333, 0.5, 0.4826], ["C", 0.0, 0.8333, 0.4826], ["C", 0.0, 0.3333, 0.4826], ["Si", 0.1667, 0.6667, 0.4407], ["Si", 0.3333, 0.0, 0.4407], ["Si", 0.1667, 0.1667, 0.4407], ["Si", 0.3333, 0.5, 0.4407], ["Si", 0.5, 0.8333, 0.4407], ["Si", 0.5, 0.3333, 0.4407], ["Si", 0.6667, 0.6667, 0.4407], ["Si", 0.8333, 0.0, 0.4407], ["Si", 0.6667, 0.1667, 0.4407], ["Si", 0.8333, 0.5, 0.4407], ["Si", 0.0, 0.8333, 0.4407], ["Si", 0.0, 0.3333, 0.4407], ["C", 1.0, 0.5, 0.4269], ["C", 0.1667, 0.8333, 0.4269], ["C", 0.0, 0.0, 0.4269], ["C", 0.1667, 0.3333, 0.4269], ["C", 0.3333, 0.6667, 0.4269], ["C", 0.3333, 0.1667, 0.4269], ["C", 0.5, 0.5, 0.4269], ["C", 0.6667, 0.8333, 0.4269], ["C", 0.5, 1.0, 0.4269], ["C", 0.6667, 0.3333, 0.4269], ["C", 0.8333, 0.6667, 0.4269], ["C", 0.8333, 0.1667, 0.4269], ["Si", 1.0, 0.5, 0.3848], ["Si", 0.1667, 0.8333, 0.3848], ["Si", 0.0, 0.0, 0.3848], ["Si", 0.1667, 0.3333, 0.3848], ["Si", 0.3333, 0.6667, 0.3848], ["Si", 0.3333, 0.1667, 0.3848], ["Si", 0.5, 0.5, 0.3848], ["Si", 0.6667, 0.8333, 0.3848], ["Si", 0.5, 1.0, 0.3848], ["Si", 0.6667, 0.3333, 0.3848], ["Si", 0.8333, 0.6667, 0.3848], ["Si", 0.8333, 0.1667, 0.3848], ["C", 0.1667, 0.6667, 0.3708], ["C", 0.3333, 0.0, 0.3708], ["C", 0.1667, 0.1667, 0.3708], ["C", 0.3333, 0.5, 0.3708], ["C", 0.5, 0.8333, 0.3708], ["C", 0.5, 0.3333, 0.3708], ["C", 0.6667, 0.6667, 0.3708], ["C", 0.8333, 0.0, 0.3708], ["C", 0.6667, 0.1667, 0.3708], ["C", 0.8333, 0.5, 0.3708], ["C", 0.0, 0.8333, 0.3708], ["C", 0.0, 0.3333, 0.3708], ["H", 0.1667, 0.6667, 0.3471], ["H", 0.3333, 0.0, 0.3471], ["H", 0.1667, 0.1667, 0.3471], ["H", 0.3333, 0.5, 0.3471], ["H", 0.5, 0.8333, 0.3471], ["H", 0.5, 0.3333, 0.3471], ["H", 0.6667, 0.6667, 0.3471], ["H", 0.8333, 0.0, 0.3471], ["H", 0.6667, 0.1667, 0.3471], ["H", 0.8333, 0.5, 0.3471], ["H", 0.0, 0.8333, 0.3471], ["H", 0.0, 0.3333, 0.3471], ["Si", 0.0081, 0.5069, 0.0021], ["Si", 0.1715, 0.8395, 0.0], ["Si", 0.0024, 0.0031, 0.0023], ["Si", 0.1731, 0.3385, 0.0023], ["Si", 0.3403, 0.6743, 0.9996], ["Si", 0.3389, 0.1775, 0.0009], ["Si", 0.5074, 0.5071, 0.9976], ["Si", 0.6724, 0.8437, 0.0], ["Si", 0.5059, 0.01, 0.9974], ["Si", 0.6725, 0.3404, 0.9987], ["Si", 0.8391, 0.6727, 0.0024], ["Si", 0.8418, 0.1737, 0.9986], ["C", 0.1733, 0.6739, 0.0141], ["C", 0.3386, 0.0072, 0.013], ["C", 0.1694, 0.1706, 0.0147], ["C", 0.341, 0.5061, 0.0132], ["C", 0.5041, 0.8419, 0.0133], ["C", 0.5075, 0.3423, 0.0135], ["C", 0.6704, 0.6724, 0.0133], ["C", 0.8384, 0.0076, 0.0144], ["C", 0.6731, 0.173, 0.0123], ["C", 0.8383, 0.5046, 0.0139], ["C", 0.0051, 0.8378, 0.0154], ["C", 0.0055, 0.3383, 0.0149], ["Si", 0.1681, 0.6682, 0.0561], ["Si", 0.3346, 0.001, 0.0555], ["Si", 0.1669, 0.1671, 0.0566], ["Si", 0.3353, 0.5013, 0.0557], ["Si", 0.5005, 0.8353, 0.0555], ["Si", 0.5016, 0.3353, 0.0556], ["Si", 0.6665, 0.6671, 0.0557], ["Si", 0.8338, 0.0015, 0.0561], ["Si", 0.6675, 0.1673, 0.0551], ["Si", 0.8337, 0.5002, 0.0562], ["Si", 0.001, 0.8339, 0.0568], ["Si", 0.0003, 0.3335, 0.0564], ["C", 0.1667, 0.5, 0.0698], ["C", 0.3333, 0.8333, 0.0698], ["C", 0.1667, 1.0, 0.0698], ["C", 0.3333, 0.3333, 0.0698], ["C", 0.5, 0.6667, 0.0698], ["C", 0.5, 0.1667, 0.0698], ["C", 0.6667, 0.5, 0.0698], ["C", 0.8333, 0.8333, 0.0698], ["C", 0.6667, 1.0, 0.0698], ["C", 0.8333, 0.3333, 0.0698], ["C", 0.0, 0.6667, 0.0698], ["C", 0.0, 0.1667, 0.0698], ["Si", 0.1667, 0.5, 0.1118], ["Si", 0.3333, 0.8333, 0.1118], ["Si", 0.1667, 1.0, 0.1118], ["Si", 0.3333, 0.3333, 0.1118], ["Si", 0.5, 0.6667, 0.1118], ["Si", 0.5, 0.1667, 0.1118], ["Si", 0.6667, 0.5, 0.1118], ["Si", 0.8333, 0.8333, 0.1118], ["Si", 0.6667, 1.0, 0.1118], ["Si", 0.8333, 0.3333, 0.1118], ["Si", 0.0, 0.6667, 0.1118], ["Si", 0.0, 0.1667, 0.1118], ["C", 0.1667, 0.6667, 0.1258], ["C", 0.3333, 0.0, 0.1258], ["C", 0.1667, 0.1667, 0.1258], ["C", 0.3333, 0.5, 0.1258], ["C", 0.5, 0.8333, 0.1258], ["C", 0.5, 0.3333, 0.1258], ["C", 0.6667, 0.6667, 0.1258], ["C", 0.8333, 0.0, 0.1258], ["C", 0.6667, 0.1667, 0.1258], ["C", 0.8333, 0.5, 0.1258], ["C", 0.0, 0.8333, 0.1258], ["C", 0.0, 0.3333, 0.1258], ["Si", 0.1667, 0.6667, 0.1677], ["Si", 0.3333, 0.0, 0.1677], ["Si", 0.1667, 0.1667, 0.1677], ["Si", 0.3333, 0.5, 0.1677], ["Si", 0.5, 0.8333, 0.1677], ["Si", 0.5, 0.3333, 0.1677], ["Si", 0.6667, 0.6667, 0.1677], ["Si", 0.8333, 0.0, 0.1677], ["Si", 0.6667, 0.1667, 0.1677], ["Si", 0.8333, 0.5, 0.1677], ["Si", 0.0, 0.8333, 0.1677], ["Si", 0.0, 0.3333, 0.1677], ["C", 1.0, 0.5, 0.1816], ["C", 0.1667, 0.8333, 0.1816], ["C", 0.0, 0.0, 0.1816], ["C", 0.1667, 0.3333, 0.1816], ["C", 0.3333, 0.6667, 0.1816], ["C", 0.3333, 0.1667, 0.1816], ["C", 0.5, 0.5, 0.1816], ["C", 0.6667, 0.8333, 0.1816], ["C", 0.5, 1.0, 0.1816], ["C", 0.6667, 0.3333, 0.1816], ["C", 0.8333, 0.6667, 0.1816], ["C", 0.8333, 0.1667, 0.1816], ["Si", 1.0, 0.5, 0.2236], ["Si", 0.1667, 0.8333, 0.2236], ["Si", 0.0, 0.0, 0.2236], ["Si", 0.1667, 0.3333, 0.2236], ["Si", 0.3333, 0.6667, 0.2236], ["Si", 0.3333, 0.1667, 0.2236], ["Si", 0.5, 0.5, 0.2236], ["Si", 0.6667, 0.8333, 0.2236], ["Si", 0.5, 1.0, 0.2236], ["Si", 0.6667, 0.3333, 0.2236], ["Si", 0.8333, 0.6667, 0.2236], ["Si", 0.8333, 0.1667, 0.2236], ["C", 0.1667, 0.6667, 0.2376], ["C", 0.3333, 0.0, 0.2376], ["C", 0.1667, 0.1667, 0.2376], ["C", 0.3333, 0.5, 0.2376], ["C", 0.5, 0.8333, 0.2376], ["C", 0.5, 0.3333, 0.2376], ["C", 0.6667, 0.6667, 0.2376], ["C", 0.8333, 0.0, 0.2376], ["C", 0.6667, 0.1667, 0.2376], ["C", 0.8333, 0.5, 0.2376], ["C", 0.0, 0.8333, 0.2376], ["C", 0.0, 0.3333, 0.2376], ["H", 0.1667, 0.6667, 0.2614], ["H", 0.3333, 0.0, 0.2614], ["H", 0.1667, 0.1667, 0.2614], ["H", 0.3333, 0.5, 0.2614], ["H", 0.5, 0.8333, 0.2614], ["H", 0.5, 0.3333, 0.2614], ["H", 0.6667, 0.6667, 0.2614], ["H", 0.8333, 0.0, 0.2614], ["H", 0.6667, 0.1667, 0.2614], ["H", 0.8333, 0.5, 0.2614], ["H", 0.0, 0.8333, 0.2614], ["H", 0.0, 0.3333, 0.2614], ["O", 0.6894, 0.0529, 0.6976], ["O", 0.1244, 0.3795, 0.8056], ["N", 0.3124, 0.1702, 0.6511], ["O", 0.3457, 0.6779, 0.9634], ["Mg", 0.7032, 0.371, 0.8706], ["O", 0.1413, 0.9394, 0.6975], ["O", 0.9349, 0.0933, 0.8942], ["N", 0.1265, 0.1747, 0.8474], ["O", 0.9121, 0.9976, 0.7003], ["O", 0.2761, 0.0862, 0.9085], ["O", 0.507, 0.0328, 0.9607], ["Mg", 0.9883, 0.3337, 0.6655], ["Mg", 0.6008, 0.3009, 0.7259], ["O", 0.3636, 0.3963, 0.8169], ["Mg", 0.4398, 0.0584, 0.7765], ["N", 0.5135, 0.6052, 0.7653], ["Mg", 0.9728, 0.5444, 0.8936], ["Mg", 0.2669, 0.6777, 0.7283], ["O", 0.7889, 0.3046, 0.7494], ["Mg", 0.3335, 0.3331, 0.9371], ["Si", 0.1867, 0.2721, 0.8152], ["Mg", 0.6812, 0.6076, 0.6746], ["O", 0.8191, 0.992, 0.8414], ["O", 0.1969, 0.4751, 0.7451], ["Mg", 0.7029, 0.5214, 0.9391], ["O", 0.884, 0.6275, 0.6897], ["O", 0.6816, 0.8037, 0.9102], ["O", 0.5662, 0.437, 0.7015], ["Si", 0.5281, 0.9864, 0.7127], ["O", 0.3154, 0.7282, 0.7774], ["O", 0.9592, 0.8457, 0.9183], ["O", 0.5079, 0.5283, 0.6465], ["O", 0.9768, 0.9824, 0.6455], ["O", 0.0858, 0.6731, 0.7486], ["O", 0.9922, 0.9771, 0.9657], ["O", 0.2554, 0.9592, 0.8505], ["O", 0.1657, 0.1499, 0.7903], ["Mg", 0.303, 0.2126, 0.8763], ["Mg", 0.24, 0.4984, 0.8905], ["Si", 0.0015, 0.8358, 0.9513], ["O", 0.5781, 0.1326, 0.8091], ["Mg", 0.9571, 0.4576, 0.725], ["O", 0.0727, 0.4079, 0.9191], ["O", 0.6588, 0.7451, 0.7015], ["Mg", 0.9398, 0.2756, 0.8879], ["N", 0.6426, 0.687, 0.8524], ["Si", 0.194, 0.383, 0.7164], ["O", 0.021, 0.3112, 0.7075], ["Mg", 0.8365, 0.9693, 0.9325], ["Mg", 0.2216, 0.7039, 0.9352], ["O", 0.1475, 0.3213, 0.6472], ["O", 0.7672, 0.2766, 0.8992], ["O", 0.8234, 0.4204, 0.8325], ["Si", 0.0234, 0.3504, 0.9521], ["Mg", 0.5511, 0.8219, 0.767], ["Mg", 0.4618, 0.0979, 0.8464], ["Mg", 0.1274, 0.9724, 0.8189], ["Mg", 0.4995, 0.4167, 0.7833], ["Mg", 0.7232, 0.3242, 0.7913], ["Mg", 0.0262, 0.4679, 0.8261], ["Mg", 0.5113, 0.559, 0.7235], ["O", 0.7093, 0.4997, 0.7859], ["O", 0.3547, 0.4037, 0.8948], ["O", 0.0678, 0.6606, 0.8082], ["Mg", 0.6919, 0.1984, 0.939], ["O", 0.8562, 0.6844, 0.9651], ["O", 0.6801, 0.3531, 0.9622], ["O", 0.9714, 0.8933, 0.8624], ["Mg", 0.4904, 0.4744, 0.8544], ["O", 0.8516, 0.7913, 0.8075], ["N", 0.1708, 0.8156, 0.6463], ["O", 0.5203, 0.9802, 0.7486], ["O", 0.8251, 0.1688, 0.6449], ["Mg", 0.5186, 0.717, 0.9381], ["Mg", 0.7961, 0.9922, 0.6661], ["Mg", 0.7337, 0.6844, 0.7714], ["O", 0.4995, 0.0179, 0.6456], ["O", 0.337, 0.1949, 0.9653], ["Mg", 0.1206, 0.102, 0.6799], ["O", 0.222, 0.245, 0.7163], ["Mg", 0.5624, 0.8016, 0.8781], ["O", 0.1367, 0.6218, 0.6939], ["Si", 0.8475, 0.4962, 0.6643], ["O", 0.3363, 0.5049, 0.697], ["O", 0.6483, 0.8269, 0.6449], ["Mg", 0.3939, 0.36, 0.6733], ["O", 0.0241, 0.4977, 0.9655], ["N", 0.1582, 0.84, 0.9613], ["O", 0.7843, 0.548, 0.898], ["O", 0.4242, 0.8201, 0.702], ["O", 0.6779, 0.8567, 0.9646], ["N", 0.8667, 0.1935, 0.9598], ["Mg", 0.8257, 0.1493, 0.7314], ["Si", 0.7987, 0.8697, 0.7221], ["Mg", 0.4739, 0.7093, 0.6717], ["O", 0.6288, 0.8509, 0.8061], ["Mg", 0.6493, 0.0159, 0.8273], ["O", 0.0697, 0.4647, 0.8667], ["Mg", 0.0223, 0.7682, 0.7207], ["O", 0.5019, 0.2921, 0.8594], ["O", 0.8263, 0.6478, 0.642], ["Mg", 0.7953, 0.7367, 0.8872], ["Mg", 0.6578, 0.1826, 0.6676], ["O", 0.4515, 0.2358, 0.7598], ["O", 0.8671, 0.7833, 0.739], ["Si", 0.9681, 0.0449, 0.8622], ["O", 0.1394, 0.736, 0.8987], ["Mg", 0.3248, 0.005, 0.6704], ["Mg", 0.2414, 0.1406, 0.7507], ["Si", 0.1592, 0.661, 0.659], ["Mg", 0.3098, 0.8187, 0.8718], ["O", 0.5137, 0.5124, 0.9599], ["Mg", 0.1259, 0.9094, 0.889], ["O", 0.3042, 0.6584, 0.6447], ["O", 0.49, 0.1106, 0.7014], ["Si", 0.7319, 0.8139, 0.8266], ["O", 0.5152, 0.9459, 0.8606], ["O", 0.2214, 0.9209, 0.7814], ["O", 0.3745, 0.7021, 0.9016], ["O", 0.6964, 0.3683, 0.6445], ["N", 0.9989, 0.5144, 0.6448], ["O", 0.8207, 0.3674, 0.6888], ["Mg", 0.3087, 0.5351, 0.7828], ["Si", 0.1715, 0.7469, 0.7801], ["Mg", 0.3316, 0.0359, 0.9443], ["Mg", 0.9985, 0.8213, 0.6633], ["Mg", 0.8583, 0.6072, 0.8156], ["O", 0.1661, 0.3394, 0.9649], ["O", 0.7503, 0.9447, 0.7473]]}, "structure_after_r2scan": {"lattice_angstrom": [[9.228, 5.328, 0.0], [-9.228, 5.328, 0.0], [0.0, 0.0, 45.042]], "sites_fractional": [["Si", 0.9957, 0.4968, 0.606], ["Si", 0.1635, 0.8291, 0.608], ["Si", 0.9979, 0.0003, 0.609], ["Si", 0.1664, 0.3317, 0.6083], ["Si", 0.328, 0.6645, 0.6066], ["Si", 0.3223, 0.1602, 0.614], ["Si", 0.499, 0.5047, 0.6087], ["Si", 0.661, 0.8321, 0.6081], ["Si", 0.4947, 0.0001, 0.6096], ["Si", 0.6694, 0.3375, 0.609], ["Si", 0.8272, 0.6684, 0.6063], ["Si", 0.8294, 0.1628, 0.6079], ["C", 0.1627, 0.6629, 0.593], ["C", 0.3293, 0.9995, 0.5955], ["C", 0.164, 0.1655, 0.5949], ["C", 0.3317, 0.4999, 0.5942], ["C", 0.495, 0.8332, 0.5947], ["C", 0.4976, 0.3326, 0.5979], ["C", 0.6615, 0.6674, 0.5932], ["C", 0.8299, 0.998, 0.5945], ["C", 0.6644, 0.1678, 0.5955], ["C", 0.831, 0.5007, 0.5937], ["C", 0.9984, 0.834, 0.5944], ["C", 0.9969, 0.33, 0.5944], ["Si", 0.1662, 0.6662, 0.5518], ["Si", 0.3324, 0.0005, 0.5535], ["Si", 0.1665, 0.166, 0.5532], ["Si", 0.3333, 0.4999, 0.5524], ["Si", 0.4988, 0.8333, 0.5527], ["Si", 0.4992, 0.3325, 0.554], ["Si", 0.6653, 0.6668, 0.5521], ["Si", 0.833, 0.9996, 0.5526], ["Si", 0.6659, 0.1669, 0.5529], ["Si", 0.8326, 0.4998, 0.5521], ["Si", 0.0003, 0.8342, 0.5526], ["Si", 0.9996, 0.3321, 0.5524], ["C", 0.1667, 0.5, 0.5387], ["C", 0.3333, 0.8333, 0.5387], ["C", 0.1667, 1.0, 0.5387], ["C", 0.3333, 0.3333, 0.5387], ["C", 0.5, 0.6667, 0.5387], ["C", 0.5, 0.1667, 0.5387], ["C", 0.6667, 0.5, 0.5387], ["C", 0.8333, 0.8333, 0.5387], ["C", 0.6667, 1.0, 0.5387], ["C", 0.8333, 0.3333, 0.5387], ["C", 0.0, 0.6667, 0.5387], ["C", 0.0, 0.1667, 0.5387], ["Si", 0.1667, 0.5, 0.4966], ["Si", 0.3333, 0.8333, 0.4966], ["Si", 0.1667, 1.0, 0.4966], ["Si", 0.3333, 0.3333, 0.4966], ["Si", 0.5, 0.6667, 0.4966], ["Si", 0.5, 0.1667, 0.4966], ["Si", 0.6667, 0.5, 0.4966], ["Si", 0.8333, 0.8333, 0.4966], ["Si", 0.6667, 1.0, 0.4966], ["Si", 0.8333, 0.3333, 0.4966], ["Si", 0.0, 0.6667, 0.4966], ["Si", 0.0, 0.1667, 0.4966], ["C", 0.1667, 0.6667, 0.4826], ["C", 0.3333, 0.0, 0.4826], ["C", 0.1667, 0.1667, 0.4826], ["C", 0.3333, 0.5, 0.4826], ["C", 0.5, 0.8333, 0.4826], ["C", 0.5, 0.3333, 0.4826], ["C", 0.6667, 0.6667, 0.4826], ["C", 0.8333, 0.0, 0.4826], ["C", 0.6667, 0.1667, 0.4826], ["C", 0.8333, 0.5, 0.4826], ["C", 0.0, 0.8333, 0.4826], ["C", 0.0, 0.3333, 0.4826], ["Si", 0.1667, 0.6667, 0.4407], ["Si", 0.3333, 0.0, 0.4407], ["Si", 0.1667, 0.1667, 0.4407], ["Si", 0.3333, 0.5, 0.4407], ["Si", 0.5, 0.8333, 0.4407], ["Si", 0.5, 0.3333, 0.4407], ["Si", 0.6667, 0.6667, 0.4407], ["Si", 0.8333, 0.0, 0.4407], ["Si", 0.6667, 0.1667, 0.4407], ["Si", 0.8333, 0.5, 0.4407], ["Si", 0.0, 0.8333, 0.4407], ["Si", 0.0, 0.3333, 0.4407], ["C", 1.0, 0.5, 0.4269], ["C", 0.1667, 0.8333, 0.4269], ["C", 0.0, 0.0, 0.4269], ["C", 0.1667, 0.3333, 0.4269], ["C", 0.3333, 0.6667, 0.4269], ["C", 0.3333, 0.1667, 0.4269], ["C", 0.5, 0.5, 0.4269], ["C", 0.6667, 0.8333, 0.4269], ["C", 0.5, 1.0, 0.4269], ["C", 0.6667, 0.3333, 0.4269], ["C", 0.8333, 0.6667, 0.4269], ["C", 0.8333, 0.1667, 0.4269], ["Si", 1.0, 0.5, 0.3848], ["Si", 0.1667, 0.8333, 0.3848], ["Si", 0.0, 0.0, 0.3848], ["Si", 0.1667, 0.3333, 0.3848], ["Si", 0.3333, 0.6667, 0.3848], ["Si", 0.3333, 0.1667, 0.3848], ["Si", 0.5, 0.5, 0.3848], ["Si", 0.6667, 0.8333, 0.3848], ["Si", 0.5, 1.0, 0.3848], ["Si", 0.6667, 0.3333, 0.3848], ["Si", 0.8333, 0.6667, 0.3848], ["Si", 0.8333, 0.1667, 0.3848], ["C", 0.1667, 0.6667, 0.3708], ["C", 0.3333, 0.0, 0.3708], ["C", 0.1667, 0.1667, 0.3708], ["C", 0.3333, 0.5, 0.3708], ["C", 0.5, 0.8333, 0.3708], ["C", 0.5, 0.3333, 0.3708], ["C", 0.6667, 0.6667, 0.3708], ["C", 0.8333, 0.0, 0.3708], ["C", 0.6667, 0.1667, 0.3708], ["C", 0.8333, 0.5, 0.3708], ["C", 0.0, 0.8333, 0.3708], ["C", 0.0, 0.3333, 0.3708], ["H", 0.1667, 0.6667, 0.3471], ["H", 0.3333, 0.0, 0.3471], ["H", 0.1667, 0.1667, 0.3471], ["H", 0.3333, 0.5, 0.3471], ["H", 0.5, 0.8333, 0.3471], ["H", 0.5, 0.3333, 0.3471], ["H", 0.6667, 0.6667, 0.3471], ["H", 0.8333, 0.0, 0.3471], ["H", 0.6667, 0.1667, 0.3471], ["H", 0.8333, 0.5, 0.3471], ["H", 0.0, 0.8333, 0.3471], ["H", 0.0, 0.3333, 0.3471], ["Si", 0.0069, 0.5011, 0.0014], ["Si", 0.1698, 0.834, 0.0004], ["Si", 0.9997, 0.9971, 0.0013], ["Si", 0.1718, 0.3342, 0.0032], ["Si", 0.3388, 0.6697, 0.0003], ["Si", 0.3363, 0.1704, 0.0001], ["Si", 0.5041, 0.5018, 0.999], ["Si", 0.6694, 0.8383, 0.9992], ["Si", 0.506, 0.0059, 0.9977], ["Si", 0.6702, 0.3368, 0.9978], ["Si", 0.8373, 0.6677, 0.0022], ["Si", 0.8395, 0.1689, 0.9992], ["C", 0.1709, 0.6684, 0.0142], ["C", 0.3373, 0.0025, 0.013], ["C", 0.1675, 0.165, 0.0144], ["C", 0.3389, 0.5022, 0.0141], ["C", 0.5033, 0.838, 0.0134], ["C", 0.5043, 0.3362, 0.0133], ["C", 0.6694, 0.6687, 0.0132], ["C", 0.8362, 0.0017, 0.0139], ["C", 0.6716, 0.1704, 0.0126], ["C", 0.8376, 0.5003, 0.0134], ["C", 0.0032, 0.8336, 0.0153], ["C", 0.0044, 0.3347, 0.0152], ["Si", 0.1675, 0.6671, 0.0561], ["Si", 0.3344, 0.0003, 0.0554], ["Si", 0.1665, 0.1658, 0.0563], ["Si", 0.3349, 0.5007, 0.0561], ["Si", 0.5006, 0.8348, 0.0554], ["Si", 0.501, 0.3339, 0.0555], ["Si", 0.6665, 0.6668, 0.0556], ["Si", 0.8334, 0.0003, 0.0558], ["Si", 0.6672, 0.1671, 0.055], ["Si", 0.8337, 0.4993, 0.0558], ["Si", 0.0006, 0.8334, 0.0566], ["Si", 0.0001, 0.3332, 0.0565], ["C", 0.1667, 0.5, 0.0698], ["C", 0.3333, 0.8333, 0.0698], ["C", 0.1667, 1.0, 0.0698], ["C", 0.3333, 0.3333, 0.0698], ["C", 0.5, 0.6667, 0.0698], ["C", 0.5, 0.1667, 0.0698], ["C", 0.6667, 0.5, 0.0698], ["C", 0.8333, 0.8333, 0.0698], ["C", 0.6667, 1.0, 0.0698], ["C", 0.8333, 0.3333, 0.0698], ["C", 0.0, 0.6667, 0.0698], ["C", 0.0, 0.1667, 0.0698], ["Si", 0.1667, 0.5, 0.1118], ["Si", 0.3333, 0.8333, 0.1118], ["Si", 0.1667, 1.0, 0.1118], ["Si", 0.3333, 0.3333, 0.1118], ["Si", 0.5, 0.6667, 0.1118], ["Si", 0.5, 0.1667, 0.1118], ["Si", 0.6667, 0.5, 0.1118], ["Si", 0.8333, 0.8333, 0.1118], ["Si", 0.6667, 1.0, 0.1118], ["Si", 0.8333, 0.3333, 0.1118], ["Si", 0.0, 0.6667, 0.1118], ["Si", 0.0, 0.1667, 0.1118], ["C", 0.1667, 0.6667, 0.1258], ["C", 0.3333, 0.0, 0.1258], ["C", 0.1667, 0.1667, 0.1258], ["C", 0.3333, 0.5, 0.1258], ["C", 0.5, 0.8333, 0.1258], ["C", 0.5, 0.3333, 0.1258], ["C", 0.6667, 0.6667, 0.1258], ["C", 0.8333, 0.0, 0.1258], ["C", 0.6667, 0.1667, 0.1258], ["C", 0.8333, 0.5, 0.1258], ["C", 0.0, 0.8333, 0.1258], ["C", 0.0, 0.3333, 0.1258], ["Si", 0.1667, 0.6667, 0.1677], ["Si", 0.3333, 0.0, 0.1677], ["Si", 0.1667, 0.1667, 0.1677], ["Si", 0.3333, 0.5, 0.1677], ["Si", 0.5, 0.8333, 0.1677], ["Si", 0.5, 0.3333, 0.1677], ["Si", 0.6667, 0.6667, 0.1677], ["Si", 0.8333, 0.0, 0.1677], ["Si", 0.6667, 0.1667, 0.1677], ["Si", 0.8333, 0.5, 0.1677], ["Si", 0.0, 0.8333, 0.1677], ["Si", 0.0, 0.3333, 0.1677], ["C", 1.0, 0.5, 0.1816], ["C", 0.1667, 0.8333, 0.1816], ["C", 0.0, 0.0, 0.1816], ["C", 0.1667, 0.3333, 0.1816], ["C", 0.3333, 0.6667, 0.1816], ["C", 0.3333, 0.1667, 0.1816], ["C", 0.5, 0.5, 0.1816], ["C", 0.6667, 0.8333, 0.1816], ["C", 0.5, 1.0, 0.1816], ["C", 0.6667, 0.3333, 0.1816], ["C", 0.8333, 0.6667, 0.1816], ["C", 0.8333, 0.1667, 0.1816], ["Si", 1.0, 0.5, 0.2236], ["Si", 0.1667, 0.8333, 0.2236], ["Si", 0.0, 0.0, 0.2236], ["Si", 0.1667, 0.3333, 0.2236], ["Si", 0.3333, 0.6667, 0.2236], ["Si", 0.3333, 0.1667, 0.2236], ["Si", 0.5, 0.5, 0.2236], ["Si", 0.6667, 0.8333, 0.2236], ["Si", 0.5, 1.0, 0.2236], ["Si", 0.6667, 0.3333, 0.2236], ["Si", 0.8333, 0.6667, 0.2236], ["Si", 0.8333, 0.1667, 0.2236], ["C", 0.1667, 0.6667, 0.2376], ["C", 0.3333, 0.0, 0.2376], ["C", 0.1667, 0.1667, 0.2376], ["C", 0.3333, 0.5, 0.2376], ["C", 0.5, 0.8333, 0.2376], ["C", 0.5, 0.3333, 0.2376], ["C", 0.6667, 0.6667, 0.2376], ["C", 0.8333, 0.0, 0.2376], ["C", 0.6667, 0.1667, 0.2376], ["C", 0.8333, 0.5, 0.2376], ["C", 0.0, 0.8333, 0.2376], ["C", 0.0, 0.3333, 0.2376], ["H", 0.1667, 0.6667, 0.2614], ["H", 0.3333, 0.0, 0.2614], ["H", 0.1667, 0.1667, 0.2614], ["H", 0.3333, 0.5, 0.2614], ["H", 0.5, 0.8333, 0.2614], ["H", 0.5, 0.3333, 0.2614], ["H", 0.6667, 0.6667, 0.2614], ["H", 0.8333, 0.0, 0.2614], ["H", 0.6667, 0.1667, 0.2614], ["H", 0.8333, 0.5, 0.2614], ["H", 0.0, 0.8333, 0.2614], ["H", 0.0, 0.3333, 0.2614], ["O", 0.6841, 0.0169, 0.7], ["O", 0.1172, 0.3268, 0.8065], ["N", 0.3023, 0.1504, 0.6513], ["O", 0.341, 0.6686, 0.9643], ["Mg", 0.6984, 0.3279, 0.8716], ["O", 0.1357, 0.9083, 0.7001], ["O", 0.8824, 0.0215, 0.8931], ["N", 0.1036, 0.1564, 0.856], ["O", 0.8852, 0.9023, 0.6963], ["O", 0.2812, 0.0306, 0.9051], ["O", 0.5101, 0.0273, 0.9612], ["Mg", 0.0052, 0.3132, 0.6648], ["Mg", 0.4882, 0.2223, 0.7231], ["O", 0.35, 0.3309, 0.8225], ["Mg", 0.4251, 0.9984, 0.7782], ["N", 0.4771, 0.5325, 0.7647], ["Mg", 0.9624, 0.4896, 0.8952], ["Mg", 0.2498, 0.6085, 0.7238], ["O", 0.8007, 0.2382, 0.7613], ["Mg", 0.3342, 0.3331, 0.941], ["Si", 0.1721, 0.2202, 0.8211], ["Mg", 0.6637, 0.5443, 0.6718], ["O", 0.8138, 0.9441, 0.8378], ["O", 0.1287, 0.4019, 0.7435], ["Mg", 0.6945, 0.5256, 0.9369], ["O", 0.8633, 0.5853, 0.6875], ["O", 0.6675, 0.7154, 0.9141], ["O", 0.5238, 0.3776, 0.6977], ["Si", 0.5182, 0.9382, 0.7135], ["O", 0.2915, 0.6701, 0.7729], ["O", 0.9607, 0.8237, 0.9174], ["O", 0.4979, 0.5217, 0.6456], ["O", 0.9841, 0.9898, 0.6455], ["O", 0.0494, 0.6072, 0.7484], ["O", 0.9878, 0.9642, 0.9644], ["O", 0.2415, 0.8863, 0.8497], ["O", 0.1396, 0.0783, 0.8004], ["Mg", 0.2967, 0.1801, 0.8802], ["Mg", 0.2364, 0.4606, 0.8908], ["Si", 0.0026, 0.8239, 0.951], ["O", 0.5544, 0.0721, 0.8121], ["Mg", 0.9316, 0.3924, 0.7361], ["O", 0.0689, 0.369, 0.9186], ["O", 0.6289, 0.6752, 0.6998], ["Mg", 0.9461, 0.2315, 0.8863], ["N", 0.6397, 0.6453, 0.8524], ["Si", 0.163, 0.3088, 0.7195], ["O", 0.0217, 0.2125, 0.6991], ["Mg", 0.8167, 0.9113, 0.9313], ["Mg", 0.1953, 0.6731, 0.9397], ["O", 0.1735, 0.3381, 0.6443], ["O", 0.7849, 0.256, 0.8997], ["O", 0.8131, 0.3687, 0.8334], ["Si", 0.0204, 0.3334, 0.9523], ["Mg", 0.5244, 0.7518, 0.7661], ["Mg", 0.4446, 0.0425, 0.8505], ["Mg", 0.1027, 0.8869, 0.8205], ["Mg", 0.4703, 0.3526, 0.7857], ["Mg", 0.7025, 0.2636, 0.7957], ["Mg", 0.0169, 0.4196, 0.8261], ["Mg", 0.4829, 0.5012, 0.7217], ["O", 0.6807, 0.4351, 0.7878], ["O", 0.3562, 0.3708, 0.8977], ["O", 0.0517, 0.6103, 0.8071], ["Mg", 0.696, 0.1936, 0.9397], ["O", 0.8539, 0.677, 0.9648], ["O", 0.6768, 0.3511, 0.9613], ["O", 0.9721, 0.8563, 0.8603], ["Mg", 0.4904, 0.4305, 0.8566], ["O", 0.8353, 0.7323, 0.8059], ["N", 0.1565, 0.8033, 0.6458], ["O", 0.5294, 0.9434, 0.7499], ["O", 0.8279, 0.1591, 0.645], ["Mg", 0.5032, 0.6815, 0.9402], ["Mg", 0.8083, 0.9826, 0.6668], ["Mg", 0.7068, 0.6166, 0.7704], ["O", 0.497, 0.009, 0.6457], ["O", 0.331, 0.1782, 0.9641], ["Mg", 0.1014, 0.0655, 0.6874], ["O", 0.2088, 0.192, 0.7297], ["Mg", 0.5603, 0.7475, 0.8806], ["O", 0.1376, 0.627, 0.6931], ["Si", 0.8583, 0.4554, 0.6685], ["O", 0.2966, 0.4438, 0.7009], ["O", 0.6511, 0.8327, 0.6442], ["Mg", 0.3513, 0.3453, 0.6662], ["O", 0.0283, 0.4889, 0.9642], ["N", 0.1565, 0.8288, 0.9618], ["O", 0.7811, 0.5107, 0.8972], ["O", 0.4257, 0.7698, 0.7044], ["O", 0.6673, 0.8438, 0.9635], ["N", 0.8635, 0.1874, 0.9614], ["Mg", 0.7629, 0.0605, 0.7429], ["Si", 0.7722, 0.7888, 0.7198], ["Mg", 0.4905, 0.6953, 0.6687], ["O", 0.6127, 0.7958, 0.8048], ["Mg", 0.6295, 0.9559, 0.8284], ["O", 0.0734, 0.4327, 0.8661], ["Mg", 0.0157, 0.7142, 0.7172], ["O", 0.4948, 0.2438, 0.8624], ["O", 0.8119, 0.6665, 0.6417], ["Mg", 0.7973, 0.6939, 0.8854], ["Mg", 0.6596, 0.1524, 0.6698], ["O", 0.4171, 0.1671, 0.7636], ["O", 0.8398, 0.7031, 0.7372], ["Si", 0.9497, 0.9979, 0.8623], ["O", 0.1266, 0.6862, 0.9009], ["Mg", 0.3131, 0.9837, 0.6696], ["Mg", 0.2016, 0.0557, 0.7599], ["Si", 0.1586, 0.6558, 0.658], ["Mg", 0.3029, 0.7632, 0.8749], ["O", 0.5038, 0.5034, 0.9616], ["Mg", 0.1218, 0.8603, 0.888], ["O", 0.3081, 0.6583, 0.6445], ["O", 0.4677, 0.0529, 0.7026], ["Si", 0.7218, 0.7647, 0.8249], ["O", 0.5104, 0.8935, 0.8636], ["O", 0.1998, 0.8637, 0.779], ["O", 0.3741, 0.6588, 0.9026], ["O", 0.7057, 0.3577, 0.6477], ["N", 0.0031, 0.4985, 0.6453], ["O", 0.8467, 0.335, 0.6925], ["Mg", 0.2702, 0.469, 0.7792], ["Si", 0.1473, 0.6883, 0.7775], ["Mg", 0.334, 0.0185, 0.944], ["Mg", 0.9775, 0.8092, 0.6641], ["Mg", 0.8396, 0.5486, 0.815], ["O", 0.1666, 0.3325, 0.966], ["O", 0.7249, 0.8608, 0.7461]]}, "definitions": "The barrier for holes is the channel's valence edge less the insulator's, and that for electrons is the insulator's conduction edge less the channel's. By our own rule, the glass's valence edge passes over one filled level for every 20 anions, which in oxides usually puts it 0.2 to 0.7 eV under the highest, and with nitrogen can put it further. Its conduction edge passes over up to as many empty levels that are spread over fewer than ten atoms.", "run_times": ["r²SCAN and HSE06 on the channel's crystal (8 atoms): 8 s on 16 vCPUs (Intel Xeon).", "melt, quench and vibrations of the glass with PET-MAD, 6 runs (129 atoms): 1,455 to 1,826 s each on 4 vCPUs (Intel Xeon).", "r²SCAN relaxation of the glass in the DFT code, 6 runs (129 atoms): 192 to 346 s each on 16 vCPUs (Intel Xeon).", "levels of the glass in the DFT code, once with HSE06 and twice with dielectric-dependent PBE0, 6 runs (129 atoms): 408 to 715 s each on 16 vCPUs (Intel Xeon).", "melt and quench of the insulator on the channel with PET-MAD, 10 runs (297 atoms): 570 to 1,697 s each on 16 vCPUs (AMD EPYC, Intel Xeon).", "r²SCAN relaxation of the stack in the DFT code, 10 runs (393 atoms): 175 to 640 s each on 16 vCPUs (Intel Xeon)."]}